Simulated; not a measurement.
{"series": "CH2CH* → CH2* + CH*, on the clean faces of conductors", "what_changes": "the face", "about": "These values are gathered from the members' own records, and the series may have further members that aren't given here. A pair of members is compared in the methods that have both. The methods disagree on it if two put it in opposite orders, each by more than any stated margin, and it's otherwise too close to tell if one is within that margin. Signs are counted likewise. A percentage is null where the mean size is within the margin. Agreement between methods doesn't show that they're right.", "quantities": [{"quantity": "the reaction's energy, in eV", "methods_and_checks": ["Plane-wave PAW DFT. rev-vdW-DF2 made the structures and vibrations, from starts that learned potentials proposed, and r²SCAN+rVV10, optB88-vdW and RPBE are single points on those structures. optB88-vdW is close kin to rev-vdW-DF2, so their agreement shows little, and RPBE has no dispersion, so it binds large fragments too weakly. A star marks what is adsorbed. Each fragment is alone in its cell on a clean face, where a film that grows is crowded and rough. Energies are electronic, with no zero-point energy unless they say so. Against 9 binding energies of H, O and small molecules on Ru, Rh and Ir, derived from measurements, the mean absolute error was 0.33 eV (29% of the mean size) in rev-vdW-DF2, 0.49 (43%) in r²SCAN+rVV10, 0.33 (29%) in optB88-vdW and 0.29 (25%) in RPBE. In rev-vdW-DF2, all of them were too strong. RPBE's error is mostly that of NH₃ and two alkanes, which it binds too weakly or not at all. In rev-vdW-DF2, 7 differences between them of over 0.2 eV (0.61 on average) were 25% off, and 100% had the right sign. So rev-vdW-DF2 missed our pass mark (0.2 eV and 25%, with differences under 50% off and 85% right in sign). Trends between faces are barely tested. No measured case had a halogen, a precursor or a large ligand, or was on Mo or a compound."], "members": [{"member": "Al₃Sc(111)", "rev-vdW-DF2": -0.3, "r²SCAN+rVV10": -0.48, "optB88-vdW": -0.39, "RPBE": -0.21}, {"member": "Al₃Ta(110)", "rev-vdW-DF2": 0.07, "r²SCAN+rVV10": 0.14, "optB88-vdW": -0.01, "RPBE": 0.25}, {"member": "Al₃Ti(110)", "rev-vdW-DF2": -0.12, "r²SCAN+rVV10": -0.15, "optB88-vdW": -0.18, "RPBE": -0.02}, {"member": "C49-TiSi₂(021)", "rev-vdW-DF2": -0.27, "r²SCAN+rVV10": -0.42, "optB88-vdW": -0.27, "RPBE": -0.2}, {"member": "C54-TiSi₂(111)", "rev-vdW-DF2": 0.21, "r²SCAN+rVV10": 0.24, "optB88-vdW": 0.25, "RPBE": 0.37}, {"member": "C54-TiSi₂(131)", "rev-vdW-DF2": -0.07, "r²SCAN+rVV10": -0.23, "optB88-vdW": -0.13, "RPBE": 0.03}, {"member": "Co(0001)", "rev-vdW-DF2": 0.07, "r²SCAN+rVV10": 0.45, "optB88-vdW": 0.11, "RPBE": 0.23}, {"member": "CoAl(110)", "rev-vdW-DF2": 0.18, "r²SCAN+rVV10": 0.03, "optB88-vdW": 0.26, "RPBE": 0.25}, {"member": "CoSi(100)", "rev-vdW-DF2": 0.7, "r²SCAN+rVV10": 0.61, "optB88-vdW": 0.69, "RPBE": 0.81}, {"member": "CoSi₂(110)", "rev-vdW-DF2": -0.04, "r²SCAN+rVV10": -0.27, "optB88-vdW": -0.04, "RPBE": -0.04}, {"member": "CoSi₂(111)", "rev-vdW-DF2": 0.95, "r²SCAN+rVV10": 0.92, "optB88-vdW": 0.96, "RPBE": 1.04}, {"member": "CsCl-type RuSi(110)", "rev-vdW-DF2": 0.91, "r²SCAN+rVV10": 0.94, "optB88-vdW": 0.9, "RPBE": 1.07}, {"member": "Cu(111)", "rev-vdW-DF2": 1.44, "r²SCAN+rVV10": 1.35, "optB88-vdW": 1.5, "RPBE": 1.53}, {"member": "D0₂₃-ZrAl₃(110)", "rev-vdW-DF2": -0.46, "r²SCAN+rVV10": -0.58, "optB88-vdW": -0.53, "RPBE": -0.3}, {"member": "HfN(100)", "rev-vdW-DF2": 1.19, "r²SCAN+rVV10": 0.93, "optB88-vdW": 1.18, "RPBE": 1.31}, {"member": "HfSi(210)", "rev-vdW-DF2": 0.01, "r²SCAN+rVV10": -0.07, "optB88-vdW": -0.01, "RPBE": 0.12}, {"member": "Ir(100)", "rev-vdW-DF2": -0.42, "r²SCAN+rVV10": -0.49, "optB88-vdW": -0.43, "RPBE": -0.47}, {"member": "Ir(111)", "rev-vdW-DF2": -0.24, "r²SCAN+rVV10": -0.34, "optB88-vdW": -0.18, "RPBE": -0.2}, {"member": "Ir(211)", "rev-vdW-DF2": -0.21, "r²SCAN+rVV10": -0.26, "optB88-vdW": -0.16, "RPBE": -0.15}, {"member": "IrAl(110)", "rev-vdW-DF2": 0.76, "r²SCAN+rVV10": 0.73, "optB88-vdW": 0.82, "RPBE": 0.75}, {"member": "IrSi(011)", "rev-vdW-DF2": 0.85, "r²SCAN+rVV10": 0.84, "optB88-vdW": 0.9, "RPBE": 1.01}, {"member": "MnP-type RhSi(011)", "rev-vdW-DF2": 0.91, "r²SCAN+rVV10": 0.85, "optB88-vdW": 1.06, "RPBE": 1.18}, {"member": "Mo(110)", "rev-vdW-DF2": -0.38, "r²SCAN+rVV10": -0.52, "optB88-vdW": -0.38, "RPBE": -0.4}, {"member": "Mo(111)", "rev-vdW-DF2": -0.22, "r²SCAN+rVV10": -0.23, "optB88-vdW": -0.16, "RPBE": -0.1}, {"member": "Mo(321)", "rev-vdW-DF2": -0.09, "r²SCAN+rVV10": -0.15, "optB88-vdW": -0.11, "RPBE": -0.2}, {"member": "Mo₃Si(110)", "rev-vdW-DF2": 0.39, "r²SCAN+rVV10": 0.43, "optB88-vdW": 0.41, "RPBE": 0.45}, {"member": "Mo₅Si₃(110)", "rev-vdW-DF2": -0.05, "r²SCAN+rVV10": -0.21, "optB88-vdW": -0.04, "RPBE": -0.12}, {"member": "NbSi₂(10-12)", "rev-vdW-DF2": -0.3, "r²SCAN+rVV10": -0.33, "optB88-vdW": -0.35, "RPBE": -0.14}, {"member": "Ni(111)", "rev-vdW-DF2": 0.02, "r²SCAN+rVV10": 0.16, "optB88-vdW": 0.06, "RPBE": 0.11}, {"member": "NiAl(100)", "rev-vdW-DF2": -0.48, "r²SCAN+rVV10": -0.48, "optB88-vdW": -0.57, "RPBE": -0.56}, {"member": "NiAl(110)", "rev-vdW-DF2": 0.54, "r²SCAN+rVV10": 0.48, "optB88-vdW": 0.54, "RPBE": 0.6}, {"member": "NiSi(010)", "rev-vdW-DF2": -0.25, "r²SCAN+rVV10": -0.35, "optB88-vdW": -0.3, "RPBE": -0.27}, {"member": "NiSi(111)", "rev-vdW-DF2": 0.4, "r²SCAN+rVV10": 0.33, "optB88-vdW": 0.4, "RPBE": 0.48}, {"member": "NiSi₂(111)", "rev-vdW-DF2": 1.0, "r²SCAN+rVV10": 1.17, "optB88-vdW": 1.0, "RPBE": 1.19}, {"member": "Ni₂Al₃(10-11)", "rev-vdW-DF2": -1.19, "r²SCAN+rVV10": -1.31, "optB88-vdW": -1.26, "RPBE": -1.32}, {"member": "Pt(111)", "rev-vdW-DF2": -0.05, "r²SCAN+rVV10": -0.17, "optB88-vdW": -0.01, "RPBE": -0.03}, {"member": "PtSi(011)", "note": "CH* moves an atom of the slab by 0.8 Å, so it doesn't simply lie on the face as that was cut.", "rev-vdW-DF2": 1.36, "r²SCAN+rVV10": 1.3, "optB88-vdW": 1.41, "RPBE": 1.6}, {"member": "Rh(100)", "rev-vdW-DF2": -0.38, "r²SCAN+rVV10": -0.52, "optB88-vdW": -0.25, "RPBE": -0.3}, {"member": "Rh(111)", "rev-vdW-DF2": -0.29, "r²SCAN+rVV10": -0.37, "optB88-vdW": -0.21, "RPBE": -0.2}, {"member": "Rh(211)", "rev-vdW-DF2": -0.23, "r²SCAN+rVV10": -0.36, "optB88-vdW": -0.12, "RPBE": -0.05}, {"member": "RhAl(110)", "rev-vdW-DF2": 1.03, "r²SCAN+rVV10": 1.01, "optB88-vdW": 0.99, "RPBE": 1.16}, {"member": "Ru(0001)", "rev-vdW-DF2": -0.38, "r²SCAN+rVV10": -0.46, "optB88-vdW": -0.33, "RPBE": -0.27}, {"member": "Ru(10-11)", "rev-vdW-DF2": -0.96, "r²SCAN+rVV10": -1.08, "optB88-vdW": -0.84, "RPBE": -0.83}, {"member": "Ru(10-15)", "rev-vdW-DF2": -0.39, "r²SCAN+rVV10": -0.46, "optB88-vdW": -0.36, "RPBE": -0.45}, {"member": "RuAl(100)", "rev-vdW-DF2": 0.71, "r²SCAN+rVV10": 0.82, "optB88-vdW": 0.73, "RPBE": 0.85}, {"member": "RuAl(110)", "rev-vdW-DF2": -0.18, "r²SCAN+rVV10": -0.37, "optB88-vdW": -0.13, "RPBE": -0.11}, {"member": "ScSi(010)", "rev-vdW-DF2": 0.54, "r²SCAN+rVV10": 0.49, "optB88-vdW": 0.57, "RPBE": 0.73}, {"member": "TaSi₂(10-12)", "note": "CH2* moves an atom of the slab by 0.92 Å, so it doesn't simply lie on the face as that was cut.", "rev-vdW-DF2": -0.31, "r²SCAN+rVV10": -0.27, "optB88-vdW": -0.41, "RPBE": -0.11}, {"member": "TiN(100)", "rev-vdW-DF2": 1.62, "r²SCAN+rVV10": 1.71, "optB88-vdW": 1.79, "RPBE": 2.15}, {"member": "TiSi(210)", "rev-vdW-DF2": 0.16, "r²SCAN+rVV10": 0.08, "optB88-vdW": 0.15, "RPBE": 0.26}, {"member": "Ti₅Si₃(0001)", "note": "CH2CH* has no spin in r²SCAN+rVV10, which would make the slab a stronger magnet. Its energy includes rev-vdW-DF2's change with spin less the clean slab's, of 0.00 eV. CH2CH* had the program's warning on its electronic state: unconfirmed state. CH2* has no spin in r²SCAN+rVV10, which would make the slab a stronger magnet. Its energy includes rev-vdW-DF2's change with spin less the clean slab's, of -0.01 eV. CH2* had the program's warning on its electronic state: unconfirmed state. CH* has no spin in r²SCAN+rVV10, which would make the slab a stronger magnet. Its energy includes rev-vdW-DF2's change with spin less the clean slab's, of -0.02 eV. CH* had the program's warning on its electronic state: unconfirmed state.", "rev-vdW-DF2": -0.42, "r²SCAN+rVV10": -0.51, "optB88-vdW": -0.46, "RPBE": -0.36}, {"member": "W(110)", "rev-vdW-DF2": -0.62, "r²SCAN+rVV10": -0.79, "optB88-vdW": -0.61, "RPBE": -0.64}, {"member": "ZrSi₂(021)", "rev-vdW-DF2": -0.15, "r²SCAN+rVV10": -0.27, "optB88-vdW": -0.13, "RPBE": -0.1}, {"member": "hexagonal MoSi₂(10-11)", "rev-vdW-DF2": -0.13, "r²SCAN+rVV10": -0.29, "optB88-vdW": -0.1, "RPBE": -0.22}, {"member": "tetragonal MoSi₂(110)", "rev-vdW-DF2": -0.68, "r²SCAN+rVV10": -0.96, "optB88-vdW": -0.64, "RPBE": -0.51}, {"member": "tetragonal MoSi₂(112)", "note": "CH* moves distant atoms of the slab by up to 0.46 Å, so its energy may include a change of the face itself.", "rev-vdW-DF2": -0.35, "r²SCAN+rVV10": -0.48, "optB88-vdW": -0.3, "RPBE": -0.04}, {"member": "tetragonal WSi₂(112)", "note": "CH2* moves distant atoms of the slab by up to 0.41 Å, so its energy may include a change of the face itself. CH* moves distant atoms of the slab by up to 0.43 Å, so its energy may include a change of the face itself.", "rev-vdW-DF2": -0.34, "r²SCAN+rVV10": -0.48, "optB88-vdW": -0.34, "RPBE": -0.26}, {"member": "β-Mo₂N(001)", "rev-vdW-DF2": -0.53, "r²SCAN+rVV10": -0.55, "optB88-vdW": -0.47, "RPBE": -0.52}, {"member": "γ-TiAl(110)", "rev-vdW-DF2": -0.7, "r²SCAN+rVV10": -0.83, "optB88-vdW": -0.71, "RPBE": -0.51}, {"member": "δ-Ni₂Si(100)", "rev-vdW-DF2": 0.8, "r²SCAN+rVV10": 0.75, "optB88-vdW": 0.81, "RPBE": 0.92}, {"member": "ε-TaN(10-11)", "rev-vdW-DF2": -0.55, "r²SCAN+rVV10": -0.57, "optB88-vdW": -0.64, "RPBE": -0.74}, {"member": "η₂-CuAl(001)", "rev-vdW-DF2": 0.04, "r²SCAN+rVV10": -0.12, "optB88-vdW": 0.02, "RPBE": 0.04}, {"member": "θ-CuAl₂(001)", "rev-vdW-DF2": -0.34, "r²SCAN+rVV10": -0.52, "optB88-vdW": -0.41, "RPBE": -0.37}, {"member": "θ-CuAl₂(101)", "rev-vdW-DF2": 0.68, "r²SCAN+rVV10": 0.68, "optB88-vdW": 0.64, "RPBE": 0.88}], "agreement": {"margin": 0.05, "all methods but RPBE": {"on_each_member's_sign": {"agree": 56, "disagree": 0, "too_close_to_tell": 8}, "on_each_pair's_order": {"agree": 1748, "disagree": 43, "too_close_to_tell": 225}}, "all methods": {"on_each_member's_sign": {"agree": 52, "disagree": 1, "too_close_to_tell": 11}, "on_each_pair's_order": {"agree": 1692, "disagree": 95, "too_close_to_tell": 229}}, "r²SCAN+rVV10 against rev-vdW-DF2": {"on_each_member's_sign": {"agree": 57, "disagree": 0, "too_close_to_tell": 7}, "on_each_pair's_order": {"agree": 1800, "disagree": 18, "too_close_to_tell": 198}, "mean_difference": -0.0677, "mean_absolute_difference_as_percent_of_the_mean_size": 21.3, "mean_absolute_difference_in_changes_between_members_as_percent_of_their_mean_size": 16.4}, "optB88-vdW against rev-vdW-DF2": {"on_each_member's_sign": {"agree": 57, "disagree": 0, "too_close_to_tell": 7}, "on_each_pair's_order": {"agree": 1826, "disagree": 9, "too_close_to_tell": 181}, "mean_difference": 0.0111, "mean_absolute_difference_as_percent_of_the_mean_size": 9.6, "mean_absolute_difference_in_changes_between_members_as_percent_of_their_mean_size": 9.8}, "RPBE against rev-vdW-DF2": {"on_each_member's_sign": {"agree": 54, "disagree": 0, "too_close_to_tell": 10}, "on_each_pair's_order": {"agree": 1791, "disagree": 38, "too_close_to_tell": 187}, "mean_difference": 0.0872, "mean_absolute_difference_as_percent_of_the_mean_size": 24.0, "mean_absolute_difference_in_changes_between_members_as_percent_of_their_mean_size": 18.0}}}, {"quantity": "the barrier, as the rise from the reactants to the highest of them, the top and the products, in eV", "methods_and_checks": ["Plane-wave PAW DFT. rev-vdW-DF2 made the structures and vibrations, from starts that learned potentials proposed, and r²SCAN+rVV10, optB88-vdW and RPBE are single points on those structures. optB88-vdW is close kin to rev-vdW-DF2, so their agreement shows little, and RPBE has no dispersion, so it binds large fragments too weakly. A star marks what is adsorbed. Each fragment is alone in its cell on a clean face, where a film that grows is crowded and rough. Energies are electronic, with no zero-point energy unless they say so. Against 15 barriers of small molecules on Ru, Rh, Ir and NiAl, derived from measurements (three are those of functionals that match molecular beams, one of them RPBE), the mean absolute error was 0.41 eV (46% of the mean size) in rev-vdW-DF2, 0.50 (55%) in r²SCAN+rVV10, 0.35 (39%) in optB88-vdW and 0.16 (18%) in RPBE. On average rev-vdW-DF2 put the 7 from the gas 0.56 eV (77%) too low, the 5 splittings on the surface 0.29 eV (31%) too low and the 3 recombinations 0.28 eV (22%) too high. In rev-vdW-DF2, 29 differences between them of over 0.2 eV (0.87 on average) were 58% off, and 86% had the right sign. So rev-vdW-DF2 missed our pass mark (0.2 eV and 25%, with differences under 50% off and 85% right in sign). RPBE met it. Trends between faces are barely tested. No measured case had a halogen, a precursor or a large ligand, or was on Mo or a silicide."], "members": [{"member": "Al₃Sc(111)", "rev-vdW-DF2": 0.97, "r²SCAN+rVV10": 0.95, "optB88-vdW": 0.93, "RPBE": 0.98}, {"member": "Al₃Ta(110)", "rev-vdW-DF2": 1.21, "r²SCAN+rVV10": 1.22, "optB88-vdW": 1.27, "RPBE": 1.53}, {"member": "Al₃Ti(110)", "rev-vdW-DF2": 0.91, "r²SCAN+rVV10": 0.92, "optB88-vdW": 0.88, "RPBE": 0.97}, {"member": "C49-TiSi₂(021)", "rev-vdW-DF2": 0.89, "r²SCAN+rVV10": 0.93, "optB88-vdW": 0.9, "RPBE": 1.01}, {"member": "C54-TiSi₂(111)", "rev-vdW-DF2": 1.06, "r²SCAN+rVV10": 1.16, "optB88-vdW": 1.06, "RPBE": 1.1}, {"member": "C54-TiSi₂(131)", "rev-vdW-DF2": 1.23, "r²SCAN+rVV10": 1.32, "optB88-vdW": 1.26, "RPBE": 1.27}, {"member": "Co(0001)", "rev-vdW-DF2": 0.79, "r²SCAN+rVV10": 0.89, "optB88-vdW": 0.85, "RPBE": 0.91}, {"member": "CoAl(110)", "rev-vdW-DF2": 1.25, "r²SCAN+rVV10": 1.3, "optB88-vdW": 1.25, "RPBE": 1.31}, {"member": "CoSi(100)", "rev-vdW-DF2": 1.61, "r²SCAN+rVV10": 1.65, "optB88-vdW": 1.63, "RPBE": 1.65}, {"member": "CoSi₂(110)", "rev-vdW-DF2": 1.16, "r²SCAN+rVV10": 1.17, "optB88-vdW": 1.14, "RPBE": 1.2}, {"member": "CoSi₂(111)", "rev-vdW-DF2": 1.66, "r²SCAN+rVV10": 1.73, "optB88-vdW": 1.63, "RPBE": 1.73}, {"member": "CsCl-type RuSi(110)", "rev-vdW-DF2": 1.56, "r²SCAN+rVV10": 1.63, "optB88-vdW": 1.56, "RPBE": 1.62}, {"member": "Cu(111)", "rev-vdW-DF2": 1.62, "r²SCAN+rVV10": 1.58, "optB88-vdW": 1.68, "RPBE": 1.72}, {"member": "D0₂₃-ZrAl₃(110)", "rev-vdW-DF2": 1.17, "r²SCAN+rVV10": 1.21, "optB88-vdW": 1.2, "RPBE": 1.44}, {"member": "HfN(100)", "rev-vdW-DF2": 2.06, "r²SCAN+rVV10": 1.88, "optB88-vdW": 1.97, "RPBE": 2.11}, {"member": "HfSi(210)", "rev-vdW-DF2": 1.63, "r²SCAN+rVV10": 1.75, "optB88-vdW": 1.62, "RPBE": 1.73}, {"member": "Ir(100)", "rev-vdW-DF2": 0.84, "r²SCAN+rVV10": 0.84, "optB88-vdW": 0.79, "RPBE": 0.8}, {"member": "Ir(111)", "rev-vdW-DF2": 1.17, "r²SCAN+rVV10": 1.15, "optB88-vdW": 1.21, "RPBE": 1.18}, {"member": "Ir(211)", "rev-vdW-DF2": 1.23, "r²SCAN+rVV10": 1.18, "optB88-vdW": 1.32, "RPBE": 1.44}, {"member": "IrAl(110)", "rev-vdW-DF2": 1.42, "r²SCAN+rVV10": 1.49, "optB88-vdW": 1.39, "RPBE": 1.51}, {"member": "IrSi(011)", "rev-vdW-DF2": 1.51, "r²SCAN+rVV10": 1.6, "optB88-vdW": 1.51, "RPBE": 1.63}, {"member": "MnP-type RhSi(011)", "rev-vdW-DF2": 1.56, "r²SCAN+rVV10": 1.6, "optB88-vdW": 1.67, "RPBE": 1.91}, {"member": "Mo(110)", "note": "On the lowest proposed path DFT couldn't converge this step's saddle, so the barrier is only an estimate, which may be too high or too low. ", "rev-vdW-DF2": 0.94, "r²SCAN+rVV10": 0.9, "optB88-vdW": 0.96, "RPBE": 0.95}, {"member": "Mo(111)", "rev-vdW-DF2": 0.62, "r²SCAN+rVV10": 0.66, "optB88-vdW": 0.74, "RPBE": 0.85}, {"member": "Mo(321)", "rev-vdW-DF2": 0.8, "r²SCAN+rVV10": 0.85, "optB88-vdW": 0.77, "RPBE": 0.79}, {"member": "Mo₃Si(110)", "rev-vdW-DF2": 1.19, "r²SCAN+rVV10": 1.22, "optB88-vdW": 1.24, "RPBE": 1.26}, {"member": "Mo₅Si₃(110)", "rev-vdW-DF2": 0.98, "r²SCAN+rVV10": 0.95, "optB88-vdW": 1.02, "RPBE": 0.97}, {"member": "NbSi₂(10-12)", "rev-vdW-DF2": 0.77, "r²SCAN+rVV10": 0.93, "optB88-vdW": 0.77, "RPBE": 0.9}, {"member": "Ni(111)", "rev-vdW-DF2": 0.77, "r²SCAN+rVV10": 0.87, "optB88-vdW": 0.84, "RPBE": 0.88}, {"member": "NiAl(100)", "note": "On the lowest proposed path DFT couldn't converge this step's saddle, so the barrier is only an estimate, which may be too high or too low.", "rev-vdW-DF2": 1.46, "r²SCAN+rVV10": 1.47, "optB88-vdW": 1.43, "RPBE": 1.48}, {"member": "NiAl(110)", "rev-vdW-DF2": 1.15, "r²SCAN+rVV10": 1.18, "optB88-vdW": 1.18, "RPBE": 1.16}, {"member": "NiSi(010)", "note": "The top moves an atom of the slab by 1.44 Å, so it doesn't simply lie on the face as that was cut. ", "rev-vdW-DF2": 1.42, "r²SCAN+rVV10": 1.41, "optB88-vdW": 1.38, "RPBE": 1.36}, {"member": "NiSi(111)", "rev-vdW-DF2": 1.89, "r²SCAN+rVV10": 1.98, "optB88-vdW": 1.93, "RPBE": 1.9}, {"member": "NiSi₂(111)", "rev-vdW-DF2": 1.99, "r²SCAN+rVV10": 2.17, "optB88-vdW": 1.98, "RPBE": 2.17}, {"member": "Ni₂Al₃(10-11)", "rev-vdW-DF2": 1.16, "r²SCAN+rVV10": 1.07, "optB88-vdW": 1.09, "RPBE": 1.07}, {"member": "Pt(111)", "rev-vdW-DF2": 1.52, "r²SCAN+rVV10": 1.53, "optB88-vdW": 1.6, "RPBE": 1.6}, {"member": "PtSi(011)", "note": "CH* moves an atom of the slab by 0.8 Å, so it doesn't simply lie on the face as that was cut.", "rev-vdW-DF2": 2.11, "r²SCAN+rVV10": 2.21, "optB88-vdW": 2.19, "RPBE": 2.38}, {"member": "Rh(100)", "rev-vdW-DF2": 1.08, "r²SCAN+rVV10": 1.09, "optB88-vdW": 1.06, "RPBE": 1.05}, {"member": "Rh(111)", "rev-vdW-DF2": 0.88, "r²SCAN+rVV10": 0.93, "optB88-vdW": 0.93, "RPBE": 0.94}, {"member": "Rh(211)", "rev-vdW-DF2": 0.99, "r²SCAN+rVV10": 1.0, "optB88-vdW": 1.1, "RPBE": 1.13}, {"member": "RhAl(110)", "note": "On a rigid slab the saddle has no imaginary mode, so its lowest one is left out of the rates.", "rev-vdW-DF2": 1.59, "r²SCAN+rVV10": 1.69, "optB88-vdW": 1.56, "RPBE": 1.68}, {"member": "Ru(0001)", "rev-vdW-DF2": 0.96, "r²SCAN+rVV10": 1.04, "optB88-vdW": 0.98, "RPBE": 1.02}, {"member": "Ru(10-11)", "rev-vdW-DF2": 0.75, "r²SCAN+rVV10": 0.79, "optB88-vdW": 0.76, "RPBE": 0.81}, {"member": "Ru(10-15)", "rev-vdW-DF2": 1.04, "r²SCAN+rVV10": 1.1, "optB88-vdW": 0.94, "RPBE": 0.9}, {"member": "RuAl(100)", "rev-vdW-DF2": 1.96, "r²SCAN+rVV10": 2.04, "optB88-vdW": 1.98, "RPBE": 2.23}, {"member": "RuAl(110)", "rev-vdW-DF2": 1.06, "r²SCAN+rVV10": 0.96, "optB88-vdW": 1.07, "RPBE": 1.19}, {"member": "ScSi(010)", "rev-vdW-DF2": 1.62, "r²SCAN+rVV10": 1.69, "optB88-vdW": 1.68, "RPBE": 1.96}, {"member": "TaSi₂(10-12)", "note": "CH2* moves an atom of the slab by 0.92 Å, so it doesn't simply lie on the face as that was cut.", "rev-vdW-DF2": 0.71, "r²SCAN+rVV10": 0.85, "optB88-vdW": 0.72, "RPBE": 0.83}, {"member": "TiN(100)", "rev-vdW-DF2": 2.22, "r²SCAN+rVV10": 2.26, "optB88-vdW": 2.26, "RPBE": 2.52}, {"member": "TiSi(210)", "rev-vdW-DF2": 1.48, "r²SCAN+rVV10": 1.58, "optB88-vdW": 1.51, "RPBE": 1.55}, {"member": "Ti₅Si₃(0001)", "note": "CH2CH* has no spin in r²SCAN+rVV10, which would make the slab a stronger magnet. Its energy includes rev-vdW-DF2's change with spin less the clean slab's, of 0.00 eV. CH2CH* had the program's warning on its electronic state: unconfirmed state. CH2* has no spin in r²SCAN+rVV10, which would make the slab a stronger magnet. Its energy includes rev-vdW-DF2's change with spin less the clean slab's, of -0.01 eV. CH2* had the program's warning on its electronic state: unconfirmed state. CH* has no spin in r²SCAN+rVV10, which would make the slab a stronger magnet. Its energy includes rev-vdW-DF2's change with spin less the clean slab's, of -0.02 eV. CH* had the program's warning on its electronic state: unconfirmed state. The top has no spin in r²SCAN+rVV10, which would make the slab a stronger magnet. Its energy includes rev-vdW-DF2's change with spin less the clean slab's, of -0.02 eV. The top had the program's warning on its electronic state: unconfirmed state.", "rev-vdW-DF2": 1.04, "r²SCAN+rVV10": 1.1, "optB88-vdW": 1.0, "RPBE": 1.02}, {"member": "W(110)", "rev-vdW-DF2": 0.86, "r²SCAN+rVV10": 0.86, "optB88-vdW": 0.84, "RPBE": 0.86}, {"member": "ZrSi₂(021)", "rev-vdW-DF2": 0.94, "r²SCAN+rVV10": 1.0, "optB88-vdW": 0.96, "RPBE": 1.06}, {"member": "hexagonal MoSi₂(10-11)", "rev-vdW-DF2": 1.01, "r²SCAN+rVV10": 1.06, "optB88-vdW": 1.03, "RPBE": 1.01}, {"member": "tetragonal MoSi₂(110)", "rev-vdW-DF2": 0.87, "r²SCAN+rVV10": 0.8, "optB88-vdW": 0.91, "RPBE": 1.0}, {"member": "tetragonal MoSi₂(112)", "note": "CH* moves distant atoms of the slab by up to 0.46 Å, so its energy may include a change of the face itself. The top moves distant atoms of the slab by up to 0.48 Å, so its energy may include a change of the face itself.", "rev-vdW-DF2": 0.65, "r²SCAN+rVV10": 0.62, "optB88-vdW": 0.77, "RPBE": 0.99}, {"member": "tetragonal WSi₂(112)", "note": "CH2* moves distant atoms of the slab by up to 0.41 Å, so its energy may include a change of the face itself. CH* moves distant atoms of the slab by up to 0.43 Å, so its energy may include a change of the face itself. The top moves distant atoms of the slab by up to 0.46 Å, so its energy may include a change of the face itself.", "rev-vdW-DF2": 0.81, "r²SCAN+rVV10": 0.79, "optB88-vdW": 0.87, "RPBE": 0.9}, {"member": "β-Mo₂N(001)", "rev-vdW-DF2": 0.76, "r²SCAN+rVV10": 0.8, "optB88-vdW": 0.74, "RPBE": 0.63}, {"member": "γ-TiAl(110)", "rev-vdW-DF2": 0.87, "r²SCAN+rVV10": 0.85, "optB88-vdW": 0.85, "RPBE": 0.98}, {"member": "δ-Ni₂Si(100)", "rev-vdW-DF2": 1.3, "r²SCAN+rVV10": 1.26, "optB88-vdW": 1.39, "RPBE": 1.42}, {"member": "ε-TaN(10-11)", "rev-vdW-DF2": 1.17, "r²SCAN+rVV10": 1.28, "optB88-vdW": 1.03, "RPBE": 0.91}, {"member": "η₂-CuAl(001)", "rev-vdW-DF2": 1.69, "r²SCAN+rVV10": 1.49, "optB88-vdW": 1.8, "RPBE": 1.78}, {"member": "θ-CuAl₂(001)", "rev-vdW-DF2": 1.6, "r²SCAN+rVV10": 1.7, "optB88-vdW": 1.56, "RPBE": 1.61}, {"member": "θ-CuAl₂(101)", "rev-vdW-DF2": 1.37, "r²SCAN+rVV10": 1.37, "optB88-vdW": 1.36, "RPBE": 1.46}], "agreement": {"margin": 0.05, "all methods but RPBE": {"on_each_member's_sign": {"agree": 64, "disagree": 0}, "on_each_pair's_order": {"agree": 1660, "disagree": 52, "too_close_to_tell": 304}}, "all methods": {"on_each_member's_sign": {"agree": 64, "disagree": 0}, "on_each_pair's_order": {"agree": 1572, "disagree": 112, "too_close_to_tell": 332}}, "r²SCAN+rVV10 against rev-vdW-DF2": {"on_each_member's_sign": {"agree": 64, "disagree": 0}, "on_each_pair's_order": {"agree": 1731, "disagree": 24, "too_close_to_tell": 261}, "mean_difference": 0.0311, "mean_absolute_difference_as_percent_of_the_mean_size": 5.0, "mean_absolute_difference_in_changes_between_members_as_percent_of_their_mean_size": 17.2}, "optB88-vdW against rev-vdW-DF2": {"on_each_member's_sign": {"agree": 64, "disagree": 0}, "on_each_pair's_order": {"agree": 1752, "disagree": 2, "too_close_to_tell": 262}, "mean_difference": 0.0147, "mean_absolute_difference_as_percent_of_the_mean_size": 3.5, "mean_absolute_difference_in_changes_between_members_as_percent_of_their_mean_size": 13.6}, "RPBE against rev-vdW-DF2": {"on_each_member's_sign": {"agree": 64, "disagree": 0}, "on_each_pair's_order": {"agree": 1674, "disagree": 57, "too_close_to_tell": 285}, "mean_difference": 0.0836, "mean_absolute_difference_as_percent_of_the_mean_size": 8.8, "mean_absolute_difference_in_changes_between_members_as_percent_of_their_mean_size": 28.3}}}]}